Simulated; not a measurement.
{"formula": "Ba4PdIn3", "space_group": "Pmm2", "property": "a calculation that gave no result", "of": {"calculation": "small strains"}, "method": {"name": "small strains, for the crystal as relaxed in r²SCAN", "program": "The DFT code for the ground state"}, "caution": "The crystal's structure or ground state is in some doubt; see the notes after the results.", "structure": {"cell": {"a": 5.182, "b": 4.874, "c": 12.389}, "sites": [["Ba", "1a", 0, 0, 0], ["Ba", "1b", 0, 0.5, 0.3007], ["Ba", "1c", 0.5, 0, 0.5283], ["Ba", "1d", 0.5, 0.5, 0.7991], ["Pd", "1a", 0, 0, 0.7135], ["In", "1b", 0, 0.5, 0.6098], ["In", "1c", 0.5, 0, 0.2209], ["In", "1d", 0.5, 0.5, 0.0884]], "relaxed_in": "r²SCAN", "starting_structure": "a calculated one from the Alexandria database"}, "ground_state": {"method": "r²SCAN", "program": "dft", "energy_above_hull_meV_per_atom": 50, "magnetic_order": "ferromagnetic", "kind_of_order_is_decided_in_this_method": false}, "notes_on_the_results": {"notes": ["A strained cell's electrons did not reach self-consistency.", "The remaining notes are on the crystal's structure and ground state.", "The magnetic order is undecided, since no order with opposed spins was tried. DFT often gives a metal weak moments that the real one lacks, so this one's may not be real."]}, "run_times": {"this_calculation": ["r²SCAN relaxation in a fixed cell for the elastic constants, 14 runs (8 atoms, 1,092 k-points, spin-polarised): from 2.3 min (4 steps) to 16 min (9 steps) on 16 vCPUs (AMD EPYC), summing to 79 min.", "r²SCAN single point for the elastic constants (8 atoms, 1,092 k-points, spin-polarised): 2.0 min on 16 vCPUs (AMD EPYC).", "r²SCAN relaxation in a fixed cell for the elastic constants, with its SCF unconverged, 9 runs (8 atoms, 1,092 k-points, spin-polarised): 18 to 43 min each on 16 vCPUs (AMD EPYC), summing to 4.1 h.", "r²SCAN relaxation in a fixed cell for the elastic constants, 3 runs (8 atoms, 1,092 k-points, spin-polarised): from 23 min (7 steps) to 38 min (6 steps) on 16 vCPUs (AMD EPYC), summing to 91 min.", "Together these used 111 vCPU-hours."]}}